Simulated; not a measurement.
{"formula": "Ca3RuO6", "space_group": "P2_1/c", "property": "Mössbauer parameters", "of": {"nucleus": "99Ru"}, "method": {"name": "r²SCAN", "program": "dft", "known_error": "In our tests its isomer shifts missed 11 measured ones by 0.06 mm/s on average, of a range of 1.9."}, "notes": ["The parameters are for atoms at rest. Velocities are for the γ ray of 89.4 keV. The coupling is eQVzz, for the excited level's tabulated quadrupole moment Q of +231 mb (Stone, IAEA, INDC(NDS)-0833, 2021).", "The hyperfine field rests on the calculated magnetic order, leaves out its orbital and dipolar parts, which can be as large, and isn't given as a value. In our tests on two oxides, with parallel spins, it was 0.9 and 2.9 times the measured one.", "The isomer shift is against Ru metal, from the density at the nucleus by a straight line that is fitted to the measured shifts of 11 sites. Four of those are complex ions, which we calculated in salts of our own choice. We haven't compared this nucleus's calculated couplings with measured ones.", "The gradients are those of the magnetic state, whose order, uneven filling of the orbitals or slight distortion can give a site a gradient or an asymmetry that the structure's symmetry forbids.", "The gradient at Ru depends on how its open d shell is filled, which spin–orbit coupling, left out here, can change. In our tests on four salts of Fe with nearly degenerate d orbitals, the splittings were mostly 1.6 to 3 times too large.", "The remaining notes are on the crystal's structure and ground state.", "Without a U, r²SCAN can turn an insulating oxide or halide with moments into a metal.", "r²SCAN can give a metal moments that are too large, or that the real one lacks, and can choose the wrong order."], "caution": "The crystal's structure or ground state is in some doubt; see the notes after the results.", "structure": {"cell": {"a": 5.511, "b": 5.788, "c": 9.641, "beta": 124.73}, "sites": [["Ca", "2a", 0, 0, 0], ["Ca", "4e", 0.2657, 0.0632, 0.7461], ["Ru", "2d", 0.5, 0, 0.5], ["O", "4e", 0.1592, 0.0478, 0.2749], ["O", "4e", 0.2735, 0.6791, 0.0555], ["O", "4e", 0.4009, 0.2242, 0.0688]], "relaxed_in": "r²SCAN", "starting_structure": "a guess, made by putting other elements into another crystal's structure, and relaxing or resizing it with learned potentials"}, "values": {"sites": {"Ru": {"isomer_shift_mm_per_s": 0.33, "quadrupole_coupling_mm_per_s": -0.56, "Vzz_1e21_V_per_m2": -7.29, "asymmetry": 0.32, "Vzz_axis": "at 28° to its shortest bond (to O)", "contact_hyperfine_field_T": null}}}, "ground_state": {"method": "r²SCAN", "program": "dft", "energy_above_hull_meV_per_atom": 8, "magnetic_order": "ferromagnetic"}, "notes_on_the_results": {"notes": ["At Ru the calculation gives a contact hyperfine field of −36.5 T, counted as positive along the crystal's net spin moment.", "By Löwdin's projections, Ru's d orbitals hold 5.87 electrons, and dxy + dx²−y² − (dxz + dyz)/2 − dz² is −0.13, with z along the axis of Vzz. These counts move charge from anions to cations, so they compare only between sites with like neighbours, and to about 0.03 electron. A positive imbalance makes Vzz more positive, but uneven p orbitals, which aren't counted, often outweigh it.", "The remaining notes are on the crystal's structure and ground state.", "The ground state leaves out spin–orbit coupling, which is strong on Ru, and can change or remove the moments, and with them the order and any gap."]}, "run_times": {"this_property": ["r²SCAN single point with electric field gradients, 2 runs (20 atoms, spin-polarised): 50 s (350 k-points) and 96 s (720 k-points) on 16 vCPUs (AMD EPYC).", "r²SCAN single point (20 atoms, 576 k-points, spin-polarised): 1.8 min on 16 vCPUs (AMD EPYC).", "Together these used 68 vCPU-minutes."]}}